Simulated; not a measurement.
{"formula": "Mg4GaSn2", "space_group": "P1", "property": "relaxed structure and formation energy", "method": {"name": "r²SCAN", "program": "dft", "known_error": "On alloys and other crystals with few anions or none in our tests, it missed measured formation enthalpies by 0.05 eV per atom and volumes by 1.5% on average. Its competing phases and elements may have used any of our builds. Put on one zero, their energies agreed within 0.13 meV per atom in nine of ten, but about one magnetic run in fifty ended in another state."}, "notes": ["DFT took every step of the relaxation. No distortion of lower symmetry was looked for, except any that an order of spins or orbitals brings, so the crystal may be unstable against one.", "The values with spin–orbit coupling rest on a further run, with no atom moved. All the others leave it out.", "The hull is built from a list of measured and predicted phases of these elements, in the same method. Most of those were relaxed by a learned potential and then loosely by DFT, which in a few left the potential's cell as it was.", "The states at the Fermi level are averaged over about 0.1 eV.", "A label such as Mg1 counts that element's sites, in the structure's order.", "The formation energy is relative to hcp Mg, α-Ga and grey Sn.", "Our list of phases has no other structure of this formula, so none was compared.", "r²SCAN puts grey tin, the reference for Sn, about 0.1 eV per atom too far below white tin, the metal (against the real difference in Mehl et al., arXiv:2010.07168). So a metal's formation energy can be about 0.1 eV too high for each Sn atom, as our fit to measured intermetallics also finds, with a wide scatter. That changes its energy above the hull only where elemental Sn is a competing phase."], "caution": "Some of these results are doubtful; see the notes after them.", "values": {"formation_energy_eV_per_atom": -0.068, "energy_above_hull_meV_per_atom": 160, "cohesive_energy_eV_per_atom": 2.38, "band_gap_eV": 0.0, "states_at_fermi_level_per_eV_per_atom": 0.3, "unenhanced_sommerfeld_coefficient_mJ_per_K2_per_mol_of_atoms": 0.7, "density_g_per_cm3": 4.15, "volume_Å3_per_atom": 23.14, "magnetic_order": "none", "formation_energy_with_spin_orbit_eV_per_atom": -0.069, "band_gap_with_spin_orbit_eV": 0.0, "states_at_fermi_level_with_spin_orbit_per_eV_per_atom": 0.3, "dimensions_of_bonding": 3, "is_polar": true, "nearest_neighbours_Å": {"Mg–Ga": 2.76, "Ga–Sn": 2.88, "Mg–Sn": 2.92}, "neighbours": {"Mg1": "1 Ga at 2.81 Å, 4 Sn at 2.92 to 3.08 Å and 3 Mg (1 at 3.26, 1 at 3.33 and 1 at 3.45 Å)", "Mg2": "2 Ga at 2.79 and 2.85 Å, 4 Sn at 2.92 to 3.15 Å and 4 Mg at 3.11 to 3.36 Å", "Mg3": "2 Ga at 2.81 and 2.83 Å, 4 Sn at 3.01 to 3.30 Å and 6 Mg at 3.21 to 3.57 Å", "Mg4": "2 Ga at 2.81 and 2.83 Å, 4 Sn at 3.08 to 3.25 Å and 5 Mg at 3.15 to 3.50 Å", "Mg5": "2 Ga at 2.80 and 2.82 Å, 3 Sn (1 at 3.07, 1 at 3.15 and 1 at 3.24 Å) and 6 Mg at 3.22 to 3.53 Å", "Mg6": "2 Ga at 2.76 and 2.78 Å, 3 Sn (2 at 3.00 and 1 at 3.08 Å) and 3 Mg (1 at 3.14, 1 at 3.15 and 1 at 3.33 Å)", "Mg7": "1 Ga at 2.89 Å, 4 Sn at 2.94 to 3.28 Å and 4 Mg at 3.11 to 3.49 Å", "Mg8": "2 Ga at 2.83 and 2.85 Å, 4 Sn (3 at 2.97 to 3.03 and 1 at 3.57 Å) and 5 Mg at 3.14 to 3.57 Å", "Ga1 and Ga2": "7 Mg at 2.76 to 2.89 Å and 1 Sn at 2.88 to 3.07 Å", "Sn1": "2 Ga at 2.88 and 3.07 Å and 8 Mg at 2.94 to 3.25 Å", "Sn2": "7 Mg at 2.92 to 3.30 Å and 2 Sn at 3.14 and 3.55 Å", "Sn3": "8 Mg at 3.07 to 3.57 Å and 4 Sn at 3.14 to 3.55 Å", "Sn4": "7 Mg at 2.96 to 3.24 Å and 2 Sn at 3.24 and 3.51 Å"}, "shortest_distances_of_other_pairs_Å": {"Ga–Ga": 3.59}, "lowest_mixture_of_other_formulas": [{"formula": "Mg2Sn", "space_group": "Fm-3m", "share_of_atoms": 0.771, "formation_energy_eV_per_atom": -0.26, "structure_is_from": "the Materials Project"}, {"formula": "Mg2Ga5", "space_group": "I4/mmm", "share_of_atoms": 0.2, "formation_energy_eV_per_atom": -0.137, "structure_is_from": "the Materials Project"}, {"formula": "Sn", "share_of_atoms": 0.029}], "energy_above_that_mixture_meV_per_atom": 160}, "structure": {"cell": {"a": 6.424, "b": 6.52, "c": 8.86, "alpha": 103.49, "beta": 103.5, "gamma": 107.98}, "sites": [["Mg", "1a", 0, 0, 0], ["Mg", "1a", 0.1028, 0.2228, 0.5978], ["Mg", "1a", 0.0904, 0.6913, 0.5488], ["Mg", "1a", 0.3296, 0.5405, 0.1197], ["Mg", "1a", 0.5405, 0.5022, 0.5093], ["Mg", "1a", 0.6082, 0.0592, 0.1762], ["Mg", "1a", 0.6093, 0.0447, 0.6254], ["Mg", "1a", 0.8238, 0.5219, 0.1149], ["Ga", "1a", 0.0771, 0.3242, 0.3001], ["Ga", "1a", 0.7538, 0.8197, 0.3716], ["Sn", "1a", 0.2323, 0.961, 0.3273], ["Sn", "1a", 0.384, 0.153, 0.8769], ["Sn", "1a", 0.4783, 0.7016, 0.8374], ["Sn", "1a", 0.9352, 0.5236, 0.8083]], "relaxed_in": "r²SCAN", "before_relaxation": {"source": "a calculated one from the Alexandria database", "space_group": "P1", "cell": {"a": 6.05, "b": 6.488, "c": 9.363, "alpha": 105.64, "beta": 107.83, "gamma": 97.9}, "sites": [["Mg", "1a", 0, 0, 0], ["Mg", "1a", 0.0334, 0.2076, 0.5379], ["Mg", "1a", 0.0862, 0.7131, 0.5567], ["Mg", "1a", 0.2906, 0.5144, 0.1138], ["Mg", "1a", 0.5375, 0.46, 0.486], ["Mg", "1a", 0.593, 0.0612, 0.1604], ["Mg", "1a", 0.641, 0.0128, 0.6518], ["Mg", "1a", 0.7792, 0.5373, 0.0884], ["Ga", "1a", 0.0559, 0.3457, 0.2892], ["Ga", "1a", 0.6932, 0.7927, 0.3599], ["Sn", "1a", 0.2277, 0.933, 0.3211], ["Sn", "1a", 0.331, 0.165, 0.8483], ["Sn", "1a", 0.4819, 0.7005, 0.8301], ["Sn", "1a", 0.9273, 0.5019, 0.7982]]}}, "notes_on_the_results": {"notes": ["The crystal's relaxation moved far from the starting structure.", "No lower state came from starting with parallel or opposed spins.", "Its electrons could fill whole bands, but these overlap the next by at least 1.32 eV."]}, "run_times": {"relaxation_and_ground_state": ["The learned potential PET-MAD, first guess at the structure, which DFT may not use (14 atoms): 9 s on 4 vCPUs (AMD EPYC).", "r²SCAN single point, 20 runs: from 13 s (14 atoms, 120 k-points, spin-polarised, light settings) to 81 s (28 atoms, 60 k-points, spin-polarised, light settings) on 16 vCPUs, summing to 13 min.", "r²SCAN relaxation, 7 runs (14 atoms): from 26 s (48 k-points, 5 steps) to 3.4 min (320 k-points, 6 steps) on 16 vCPUs, summing to 10 min.", "r²SCAN single point with band energies (14 atoms, 144 k-points, bands at 384 k-points): 70 s on 16 vCPUs (Intel Xeon).", "r²SCAN single point with density of states (14 atoms, 75 k-points, 600-point k-mesh for the density of states): 39 s on 16 vCPUs (Intel Xeon).", "r²SCAN+SOC single point with density of states (14 atoms, 75 k-points, 600-point k-mesh for the density of states): 2.9 min on 16 vCPUs (Intel Xeon).", "Together these used 7.4 vCPU-hours."]}}